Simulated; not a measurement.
{"formula": "Zn2V2O7", "space_group": "C2/c", "property": "point defect", "of": {"defect": "Zn on V's site"}, "method": {"name": "HSE06 supercell at one k-point, with the atoms held where r²SCAN left them after a search in PBEsol, and corrected for its size", "program": "VASP 6.6.1, with our DFT code for the band gap and the permittivities, and pydefect 0.10.1 for the correction", "known_error": "This sort of defect wasn't checked systematically, but donors' levels deeper than 0.1 eV were 0.3 eV from measured ones on average, and anion vacancies' 0.5 eV."}, "notes": ["Charges from +3 to −3 were calculated, in a supercell of 88 atoms whose images lie 10.1 Å apart. There, at one mean-value k-point, away from Γ, VASP relaxed 29 defect structures with PBEsol, and then, with r²SCAN, the best at each charge that the defect held. A relaxation stops, often at its first step in the second functional, once it is predicted to gain under 4 meV more in the first or 8 meV in the second, and that gain is counted. One that runs out of steps may have up to 50 meV left. The size correction (after Kumagai and Oba) uses a static permittivity of 8.7 to 10.6 by axis.", "The remaining notes are on the crystal's structure and ground state.", "In our tests on thirteen oxides of pentavalent V, the gap in r²SCAN was from 13% narrower than the measured one to 30% wider, and more often wider."], "caution": "Some of these results are doubtful; see the notes after them.", "structure": {"cell": {"a": 7.47, "b": 8.262, "c": 10.1, "beta": 111.62}, "sites": [["Zn", "8f", 0.1773, 0.0744, 0.4791], ["V", "8f", 0.2436, 0.255, 0.7936], ["O", "4e", 0, 0.6879, 0.25], ["O", "8f", 0.1108, 0.096, 0.105], ["O", "8f", 0.2156, 0.2703, 0.3618], ["O", "8f", 0.2169, 0.4163, 0.1143]], "relaxed_in": "r²SCAN", "starting_structure": "a calculated one from the Materials Project"}, "values": {"host_band_gap_eV": 4.04, "stable_charges": [2, 1, 0, -1, -2, -3], "transition_levels": [{"charges": "+2/+1", "above_valence_band_eV": 1.64, "below_conduction_band_eV": 2.39}, {"charges": "+1/0", "above_valence_band_eV": 1.83, "below_conduction_band_eV": 2.21}, {"charges": "0/-1", "above_valence_band_eV": 2.34, "below_conduction_band_eV": 1.7}, {"charges": "-1/-2", "above_valence_band_eV": 2.4, "below_conduction_band_eV": 1.63}, {"charges": "-2/-3", "above_valence_band_eV": 2.83, "below_conduction_band_eV": 1.21}]}, "ground_state": {"method": "r²SCAN", "program": "our DFT code", "energy_above_hull_meV_per_atom": 0, "magnetic_order": "none"}, "notes_on_the_results": {"notes": ["VASP then ran HSE06 on eight of the defect's structures and on the perfect cell, with the atoms held. Those are the states that were stable in r²SCAN or might become so, and the hybrid hasn't tested any other charge. The valence-band top is the perfect cell's highest level, moved by r²SCAN's step from its k-point to the true top, and the gap of 4.0 eV is HSE06's by our DFT code.", "As the Fermi level rises through the gap, the defect's charge goes from +2 to +1, then 0, then −1, then −2, then −3. (+2/+1) lies 1.64 eV above the valence-band top and 2.39 eV below the conduction-band bottom. (+1/0) lies 1.83 eV above the valence-band top and 2.21 eV below the conduction-band bottom. (0/−1) lies 2.34 eV above the valence-band top and 1.70 eV below the conduction-band bottom. (−1/−2) lies 2.40 eV above the valence-band top and 1.63 eV below the conduction-band bottom. (−2/−3) lies 2.83 eV above the valence-band top and 1.21 eV below the conduction-band bottom.", "Counting from the valence-band top, the study from r²SCAN's energies, in the same gap, has (+2/+1) at 1.56 eV; (+1/0) at 1.75 eV; (0/−2) at 2.16 eV; (−2/−3) at 2.70 eV.", "At a charge of −3, it has 4 O at 1.90 to 2.06 Å, where V had 4 O at 1.66 to 1.77 Å, and lies 0.5 Å off the site, and one O atom has moved 0.9 Å away from the defect's site. At a charge of −2, with one unpaired electron and 84% of the atoms' spin on one O, it has 4 O at 1.87 to 2.02 Å, where V had 4 O at 1.66 to 1.77 Å, and lies 0.3 Å off the site. At a charge of −1, it has 4 O at 1.84 to 2.07 Å, where V had 4 O at 1.66 to 1.77 Å, and one O atom has moved 1.5 Å off its site. At a charge of 0, with one unpaired electron and 94% of the atoms' spin on two O, it has 4 O at 1.81 to 2.18 Å, where V had 4 O at 1.66 to 1.77 Å, and lies 0.6 Å off the site, and one O atom has moved 1.4 Å off its site. At a charge of +1, it has 4 O at 1.86 to 2.01 Å, where V had 4 O at 1.66 to 1.77 Å (of which 2 O are now 2.76 to 2.98 Å away), and lies 2.3 Å off the site, and one O atom has moved 1.7 Å off its site.", "At a charge of −3, HSE06 leaves a force of 1.2 eV/Å, net of any in the perfect cell, on an atom, so that state might gain up to some tenths of an eV by relaxing.", "At a charge of +1 it has moved so far that it is really an interstitial beside a vacancy. This Zn has no valence electron left to give once the defect's charge is −3, so at −1 and +1 the further holes are on the host's atoms, some of which may have formed a new bond. Only the nearest neighbours are listed, so longer bonds may be left out.", "The charges +1 and −1 are stable by 0.10 eV at most, which is within this method's error, so they may not all be stable. In such a compound of V, HSE06's gap may be too wide as well as too narrow, and the levels' depths err with it."]}, "run_times": {"this_property": ["Our DFT code, r²SCAN single point (22 atoms, 30 k-points): 11 s on 4 vCPUs (AMD EPYC).", "Our DFT code, HSE06 single point with band energies (22 atoms, 30 k-points, bands at 2 k-points): 1.9 min on 16 vCPUs (AMD EPYC).", "Our DFT code, r²SCAN single point with band energies (22 atoms, 75 k-points, bands at 4 k-points): 13 s on 4 vCPUs (AMD EPYC).", "Our DFT code, r²SCAN DFPT Γ-point phonons, permittivity and Born charges with their ground state (22 atoms, 48 k-points, further k-points of its own for the field's response): 45 s on 16 vCPUs (AMD EPYC).", "pydefect, finite-size charge corrections, 47 runs: 2 to 5 s each on 4 vCPUs, summing to 2.2 min.", "Its runs, timed or not, include those on the perfect crystal, and the semilocal search for the defect's structures."]}}